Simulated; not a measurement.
{"formula": "MoS2", "space_group": "P6_3/mmc", "property": "point defect", "of": {"defect": "Ni on Mo's site"}, "method": {"name": "r²SCAN+rVV10 supercell at one k-point, searched from several starting structures in PBEsol, corrected for its size, and set against HSE06's band edges, with the energies of the states that are stable or nearly so from a larger supercell of 114 atoms", "program": "VASP 6.6.1, with our DFT code for the band edges and the permittivity, and pydefect 0.10.1 for the correction", "known_error": "Twenty-nine levels of Ti to Cu, nearly all in tetrahedral semiconductors, were 0.2 eV from measured ones on average, but both in gaps of over 3.5 eV were 0.8 too high; formation energies were 0.5 eV off for Schottky and Frenkel pairs, nearly all in halides, and a like calculation of neutral oxygen vacancies was 0.8 eV off; those tests had no larger supercell."}, "notes": ["Charges from +2 to −4 were calculated, in a supercell of 54 atoms whose images lie 9.5 Å apart. There, at one mean-value k-point, away from Γ, VASP relaxed 42 defect structures with PBEsol, and then, with r²SCAN+rVV10, the best at each charge that the defect held. A relaxation stops, often at its first step in the second functional, once it is predicted to gain under 4 meV more in the first or 8 meV in the second, and that gain is counted. One that runs out of steps may have up to 50 meV left. The size correction (after Kumagai and Oba) uses a static permittivity of 5.8 to 14.8 by axis."], "caution": "Some of these results are doubtful; see the notes after them.", "structure": {"cell": {"a": 3.173, "c": 12.435}, "sites": [["Mo", "2c", "1/3", "2/3", 0.25], ["S", "4f", "1/3", "2/3", 0.6249]], "relaxed_in": "r²SCAN+rVV10", "starting_structure": "a measured one from the Crystallography Open Database"}, "values": {"host_band_gap_eV": 1.47, "stable_charges": [1, 0, -1, -2], "transition_levels": [{"charges": "+1/0", "above_valence_band_eV": 0.03, "below_conduction_band_eV": 1.45}, {"charges": "0/-1", "above_valence_band_eV": 0.59, "below_conduction_band_eV": 0.88}, {"charges": "-1/-2", "above_valence_band_eV": 1.24, "below_conduction_band_eV": 0.23}], "formation_energy_with_fermi_level_at_valence_band_top_eV": {"+2": 3.53, "+1": 3.11, "0": 3.14, "-1": 3.73, "-2": 4.97, "-3": 6.87, "-4": 8.26}, "formation_energy_with_fermi_level_in_mid_gap_eV": 2.99, "growth_for_these_energies": {"favours_the_defect": "most", "chemical_potentials_from_elements_at_0_K_eV": {"Ni": -0.78, "Mo": -2.38}, "in_equilibrium_with": ["solid NiS₂ from the Materials Project"]}, "unpaired_electrons": {"+1": 1, "0": 0, "-1": 1, "-2": 0}, "capture_of_a_carrier": {"charge_before": 0, "captures": "electron", "zero_phonon_line_eV": 0.88, "relaxation_energy_eV": 0.06, "mean_phonon_energy_meV": null, "huang_rhys_factor": null, "classical_barrier_to_nonradiative_capture_eV": null, "emission_peak_if_radiative_eV": 0.82, "emission_width_at_300_K_eV": 0.13}}, "ground_state": {"method": "r²SCAN+rVV10", "program": "our DFT code", "energy_above_hull_meV_per_atom": 0, "magnetic_order": "none"}, "notes_on_the_results": {"notes": ["Aligned by the mean electrostatic potential, HSE06's valence-band top lies 0.28 eV below r²SCAN+rVV10's, and its conduction-band bottom 0.18 eV above r²SCAN+rVV10's, whose gap is 1.02 eV with the supercell's settings. Unless it is said below, a deep level stays put while those edges move, so its depth changes by that edge's shift.", "With r²SCAN+rVV10, VASP also relaxed the states that are stable or nearly so in a larger supercell, of 114 atoms whose images lie 13.8 Å apart, and corrected them likewise. That changed their energies by +0.25 eV at +1, +0.19 eV at 0, +0.13 eV at −1, +0.15 eV at −2 and +0.32 eV at −3. The results include those changes, while the structures, the relaxation that follows a capture and any other state's energy are the first cell's. Counting from the valence-band top, the first cell alone gave (+1/0) at 0.08 eV; (0/−1) at 0.65 eV; (−1/−2) at 1.23 eV. A still larger cell might move the formation energy by up to as much again, either way.", "At a charge of −2, it has 5 S at 2.19 to 2.37 Å, where Mo had 6 S at 2.40 Å, and lies 0.6 Å off the site. At a charge of −1, with one unpaired electron and 65% of the atoms' spin on three Mo, it has 5 S at 2.19 to 2.38 Å, where Mo had 6 S at 2.40 Å, and lies 0.6 Å off the site. At a charge of 0, it has 5 S at 2.19 to 2.40 Å, where Mo had 6 S at 2.40 Å, and lies 0.6 Å off the site. At a charge of +1, with one unpaired electron and 63% of the atoms' spin on two Mo, it has 5 S at 2.20 to 2.38 Å, where Mo had 6 S at 2.40 Å, and lies 0.5 Å off the site.", "At a charge of −4 it or the atoms near it can rearrange, but the best such structure that was found misses being stable by 0.34 eV where it comes nearest: it has 5 S at 2.18 to 2.49 Å, where Mo had 6 S at 2.40 Å, and lies 0.6 Å off the site.", "At a charge of 0 the defect can capture an electron from the conduction-band bottom, which frees 0.88 eV. The atoms then move, by 1.0 amu^½ Å in mass-weighted distance, and give 0.06 eV to phonons, so the emission peaks at 0.82 eV. They relax too little within the cell for the phonons' energy to be told from noise, but by a classical estimate the band is 0.13 eV wide at half its height at 300 K. As it came, that energy is 34 meV, for a Huang–Rhys factor of 1.7, which is only for information. The two states' parabolas cross 3.0 eV up, which is the classical barrier to capture without light. Any error in HSE06's gap passes into these energies. This isn't the light of a transition within Ni's own d or f shells, which wasn't calculated. With so little relaxation the barrier can't be told from noise either. In our tests in GaN, this method's emission peaks were 0.15 to 0.9 eV too low.", "Where Ni has a partly filled d or f shell, its levels are less sure, since r²SCAN misplaces such a shell. That near the conduction-band bottom, and at so high a charge, (−1/−2) may not lie in the gap at all, given the error of the correction for the cell's size. Not every starting structure settled in the search for a distortion that traps a hole at a charge of −2, so a lower state at a charge of −1 may have been missed.", "These further numbers aren't settled. At a charge of −1 the search for a trapped hole found one that is bound by 1.00 eV, but only 21% of it lies on its leading atom. The distortion that traps the hole costs 0.09 eV, so that its light would peak at 0.39 eV.", "At a charge of +2 and −3, where it isn't stable, the last carriers may be the band's own, which only so small a cell holds near the defect. The size correction reaches 1.6 eV in the first supercell, so the energy at a charge of −4 is less sure. The level (+1/0) lies inside r²SCAN's own valence band, and would leave the gap if it moved with that edge to HSE06's. The level (+1/0) lies so near the valence-band top that the charge +1 may not be stable. Only the nearest neighbours are listed, so longer bonds may be left out.", "The remaining notes are on the crystal's structure and ground state.", "At its size, the gap in r²SCAN+rVV10 is typically 20 to 40% too narrow, by our tests, and can be under half the real one."]}, "run_times": {"this_property": ["Our DFT code, r²SCAN single point, 2 runs (6 atoms): 4 s (98 k-points) and 9 s (432 k-points) on 4 vCPUs (Intel Xeon).", "Our DFT code, r²SCAN single point with band energies, 4 runs (6 atoms): from 7 s (98 k-points, bands at 8 k-points) to 11 s (98 k-points, bands at 79 k-points) on 4 vCPUs (Intel Xeon), summing to 34 s.", "Our DFT code, HSE06 single point with band energies (6 atoms, 243 k-points, bands at 4 k-points): 47 s on 16 vCPUs (Intel Xeon).", "Our DFT code, r²SCAN DFPT Γ-point phonons, permittivity and Born charges with their ground state (6 atoms, 243 k-points, 243-point k-mesh for the density and further k-points of its own for the field's response): 12 s on 16 vCPUs (Intel Xeon).", "pydefect, finite-size charge corrections, 56 runs: 2 to 4 s each on 4 vCPUs, summing to 2.4 min.", "Its runs, timed or not, include those on the perfect crystal, and any on an element, but not those behind its hull of competing phases."]}}